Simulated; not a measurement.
{"title": "Diffusion of Bi through WC, by C vacancies", "series": ["Bi in conducting carbides, on a non-metal's site", "Guests in WC, on the C site"], "method": "Plane-wave PAW DFT in our DFT code, in a neutral periodic cell of the ideal crystal, of fixed size, at 0 K, with no zero-point energy or spin–orbit coupling. The learned potential PET-OMat-S 1.0 proposed starting structures, and gives none of the values. r²SCAN relaxed them with quicker settings: a 2×2×2 k-mesh, a smearing of 0.2 eV, coarser grids, larger cores for a host's late metals, and plane waves that fade out around 390 eV. r²SCAN's energies are single points at those structures, on a 6×6×6 mesh (interpolated from a coarser one) with that cutoff at 390 eV and a search for lower electronic and magnetic states, and are extrapolated from a smearing of 0.1 eV to none. PBEsol, RPBE and optB86b-vdW gave single points on the coarse mesh, with spin only where r²SCAN has moments and with those structures stretched to each one's own lattice, and take r²SCAN's correction for the mesh.", "search": "The potential found 7 forms and tried 40 paths between them. r²SCAN then made 8 relaxations, screened the saddles that could matter by single points, and made 4 climbing-image elastic bands, from bent starts. No saddle's vibrations were calculated. The search allows one vacancy, within 5.2 Å of the guest, and at most one host atom on a wrong site, so it leaves out clusters of vacancies. This is diffusion through the perfect lattice, while in a real film grain boundaries are often much faster.", "definitions": "The migration barrier is the highest saddle of the lowest path found on which the guest can travel without end, over the defect's lowest form. The pair has to travel as a whole, so the vacancy must also get round the guest, or leave it and come back. A binding energy is positive where the two attract. The activation energies are the highest saddle over the lone guest on its site, with and without the cost of making the vacancy, and hold at low temperature while few guests are paired. But where a vacancy costs less than the binding energy, most guests on these sites are paired in equilibrium, so the one with equilibrium vacancies counts from the pair, and equals the migration barrier. Clusters aren't allowed for. A guest that prefers another sort of site has to pay that difference too. A removed host atom goes to a reservoir at either of two limits. Each is where the host meets that pure element (body-centred cubic W; diamond) or, if that comes first, where the other element's vacancies cost nothing. Each method has its own limits, which are named as in r²SCAN. These are outer bounds, which ignore antisites, the host's other compounds and any that the guest would form. A relaxation volume is by how much the defect would swell the crystal at a fixed shape (which the bulk modulus also assumes), and directions are on the conventional cell's three axes.", "known_errors": "Against measurements, the main method's activation energies with equilibrium vacancies, taken at a pure element's chemical potential or midway between the two and not at these records' narrower limits, were 51% off on average (2.25 eV, and at worst 101% too high, for Mo in MoSi₂) for 10 cases in TiC, ZrC, NbC, NiAl, MoSi₂, TiSi₂, CoSi₂ and TiN, and 9 were too high. That misses our mark for the values. The other functionals erred alike. The cell's size and the search's limits explain a part. The rest, which wasn't tested, is probably that real samples are off stoichiometry, and diffuse by clusters of defects or along boundaries. So diffusion in a real film may be many decades faster. The barrier wasn't checked apart from the other terms. In tests, a final mesh 1.6 times as dense moved 9 barriers by 0.01 eV on average (0.4% of their size, and 0.03 eV at most), and 21 vacancies' formation energies by 0.03 eV on average (1.4% of their size, and 0.13 eV at most). Cells of twice the size moved 14 barriers by 0.09 eV on average (3.0% of their size, and 0.39 eV at most), and 12 vacancies' formation energies by 0.07 eV on average (2.3% of their size, and 0.29 eV at most). VASP in our DFT code's place moved 7 barriers by 0.01 eV on average (0.3% of their size, and 0.02 eV at most), and 4 vacancies' formation energies by 0.01 eV on average (0.3% of their size, and 0.02 eV at most). The search can miss a lower path or form. Of 53 routes that a test searched again, twice as hard and with other potentials, 4 ended with a saddle or a resting form over 0.1 eV lower, and 2 with one that much higher, by up to 23% of the barrier. Binding energies are less sure in proportion. The denser mesh moved 7 of them by 0.03 eV on average (9% of their size, and 0.06 eV at most), and the larger cells moved 10 by 0.04 eV (10%, and 0.14 eV at most).", "host": {"name": "WC", "structure": "WC type", "space_group": "P-6m2 (187)", "r²SCAN lattice constants, Å": [2.913, 2.913, 2.836], "r²SCAN bulk modulus, GPa": 404, "supercell": "128 sites, at least 11.34 Å from their images", "formation energy, eV per atom": {"r²SCAN": -0.23, "PBEsol": -0.25, "RPBE": -0.2, "optB86b-vdW": -0.25}, "r²SCAN mean Bader charges, e": {"W": 1.49, "C": -1.49}, "r²SCAN chemical potentials, in eV from the pure elements'": {"W-rich": {"W": 0.0, "C": -0.46}, "C-rich": {"W": -0.46, "C": 0.0}}}, "values": {"migration barrier, eV": {"r²SCAN": 4.34, "PBEsol": 4.12, "RPBE": 4.03, "optB86b-vdW": 4.05}, "vacancy's formation energy, eV": {"against pure C": {"r²SCAN": 2.64, "PBEsol": 2.65, "RPBE": 2.4, "optB86b-vdW": 2.65}, "W-rich": {"r²SCAN": 2.17, "PBEsol": 2.16, "RPBE": 2.0, "optB86b-vdW": 2.16}, "C-rich": {"r²SCAN": 2.64, "PBEsol": 2.65, "RPBE": 2.4, "optB86b-vdW": 2.65}}, "activation energy with equilibrium vacancies, eV": {"W-rich": {"r²SCAN": 6.16, "PBEsol": 5.96, "RPBE": 5.67, "optB86b-vdW": 5.87}, "C-rich": {"r²SCAN": 6.62, "PBEsol": 6.45, "RPBE": 6.07, "optB86b-vdW": 6.37}}, "binding energy of the lowest pair, eV": {"r²SCAN": 0.36, "PBEsol": 0.33, "RPBE": 0.35, "optB86b-vdW": 0.33}, "activation energy at a fixed concentration of vacancies, eV": {"r²SCAN": 3.98, "PBEsol": 3.8, "RPBE": 3.67, "optB86b-vdW": 3.72}, "r²SCAN binding energy of a pair 5.05 Å apart, partly with the quicker settings, eV": 0.07, "the path's highest hop that moves the guest": {"in which": "the guest moves 2.74 Å", "its top over the lowest pair, eV": {"r²SCAN": 4.34, "PBEsol": 4.12, "RPBE": 4.03, "optB86b-vdW": 4.05}}, "directions": "That barrier is for travel within the (0 0 1) plane or any equivalent. A vacancy that goes further than 5.2 Å from the guest wasn't tried, and might open more directions at that barrier.", "migration barrier in all three dimensions (an upper bound), eV": {"r²SCAN": 5.5, "PBEsol": 5.5, "RPBE": 5.12, "optB86b-vdW": 5.31}, "agreement": "r²SCAN, PBEsol, RPBE and optB86b-vdW put the migration barrier from 4.03 to 4.34 eV, a spread of 7% of r²SCAN's value."}, "rates": {"about": "Each is log₁₀ of a rate in s⁻¹, as ν exp(−E/kT) with that functional's energy. ν is 3.6 THz, the frequency in a sine-shaped well of the limiting hop's r²SCAN height, length and mass. That leaves out the entropy and the number of equivalent hops, which can add two or more decades, and an error of 0.1 eV is 0.75 decades at 400 °C.", "one pair's passages over the highest saddle": {"100 °C": {"r²SCAN": -46.0, "PBEsol": -43.1, "RPBE": -41.8, "optB86b-vdW": -42.1}, "400 °C": {"r²SCAN": -19.9, "PBEsol": -18.3, "RPBE": -17.6, "optB86b-vdW": -17.8}, "800 °C": {"r²SCAN": -7.8, "PBEsol": -6.8, "RPBE": -6.4, "optB86b-vdW": -6.5}}}, "the lowest form, in r²SCAN": {"form": "The guest is on a site of C, 0.15 Å from its centre. Empty site: C (2.7 Å from the guest).", "guest's nearest atoms' distances, Å": {"W": [2.45, 2.45, 2.45, 2.49, 2.49, 2.49], "C": [2.97, 2.97, 2.97, 2.97, 2.97, 2.97, 3.0]}, "guest's Bader charge, e": -0.29, "guest's Bader volume, Å³": 16.9, "guest's moment, μB": 0.0, "relaxation volume, Å³": 22.0, "atoms around the guest (x y z from it, Å)": "W -1.75 1.01 1.39; W 1.75 1.01 1.39; W 0.00 -2.02 1.39; W 1.60 0.93 -1.68; W 0.00 -1.85 -1.68; W -1.60 0.92 -1.68; C 1.46 -2.58 -0.16; C 2.96 0.02 -0.16; C 1.50 2.56 -0.16; C -1.47 -2.58 -0.16; C -1.50 2.56 -0.16; C -2.97 0.02 -0.16; C 0.00 0.00 -3.00"}, "the highest saddle, in r²SCAN": {"on a hop in which": "the guest moves 2.74 Å", "guest's nearest atoms' distances, Å": {"W": [2.36, 2.36, 2.58, 2.58, 2.59, 2.59], "C": [2.36, 2.93]}, "guest's Bader charge, e": -0.3, "guest's Bader volume, Å³": 17.6, "guest's moment, μB": 0.0, "relaxation volume, Å³": 23.5, "atoms around the guest (x y z from it, Å)": "W 0.00 1.49 1.82; W 0.00 1.49 -1.82; C -0.01 -2.36 0.00; W 1.50 -1.46 -1.51; W 1.50 -1.46 1.51; W -1.51 -1.46 -1.51; W -1.51 -1.46 1.51; C 0.00 2.93 0.00; C 1.47 0.33 2.90; C 1.47 0.33 -2.90; C -1.48 0.33 -2.89; C -1.48 0.33 2.90; W 2.88 1.17 -1.46; W 2.88 1.17 1.46; W -2.89 1.17 -1.46; W -2.89 1.17 1.46"}, "path": {"about": "Energies here are r²SCAN's with the quicker settings, over form A, which is the lowest with the final ones. These hops can be repeated without end, and each round advances the guest by 2.52 Å along [1 -1 0] on average.", "forms": {"A": {"energy, eV": 0.0, "form": "The guest is on a site of C, 0.15 Å from its centre. Empty site: C (2.7 Å from the guest)."}, "B": {"energy, eV": 0.13, "form": "The guest is on a site of C, 0.09 Å from its centre. Empty site: C (2.8 Å from the guest)."}, "C": {"energy, eV": 3.17, "form": "The guest is on a site of C, 0.23 Å from its centre. Empty or shared sites: C (2.7 Å from the guest), C (2.7 Å from the guest). An atom of C (3.2 Å from the guest) lies off the sites, 1.54 Å from an atom of C."}, "D": {"energy, eV": 0.57, "form": "The guest is on a site of C, 0.0 Å from its centre. Empty site: C (5.0 Å from the guest)."}}, "hops": [{"from": "B", "to": "C", "in which": "an atom of C moves 1.68 Å", "top, eV": 3.49}, {"from": "C", "to": "B", "in which": "an atom of C moves 1.68 Å", "top, eV": 3.49}, {"from": "B", "to": "D", "in which": "an atom of C moves 2.85 Å", "top, eV": 4.06}, {"from": "D", "to": "B", "in which": "an atom of C moves 2.85 Å", "top, eV": 4.06}, {"from": "B", "to": "B", "in which": "the guest moves 2.74 Å", "top, eV": 4.25}]}, "run_times": ["r²SCAN relaxation of the perfect supercell, in our DFT code (128 atoms): 47 s on 16 vCPUs (AMD EPYC).", "r²SCAN single points at the full cutoff, on the fine mesh with a search for lower electronic states, and on the coarse mesh, in our DFT code, 2 runs (127 to 128 atoms): 577 to 695 s each on 16 vCPUs (AMD EPYC).", "single points in PBEsol, RPBE, optB86b-vdW, in our DFT code, 2 runs (127 to 128 atoms): 85 to 96 s each on 8 vCPUs (AMD EPYC).", "relaxations of a reference crystal or molecule in each functional, in our DFT code, 8 runs (1 to 8 atoms): 4 to 50 s each on 8 vCPUs (AMD EPYC, Intel Xeon 6975P-C).", "a search for forms and paths with the learned potential PET-OMat-S 1.0, which only proposes structures (127 atoms): 675 s on 8 vCPUs (AMD EPYC).", "a stretch of the search for the lowest path, which is many r²SCAN relaxations and elastic bands, in our DFT code (127 atoms): 95 s on one H100.", "r²SCAN single points at the full cutoff, on the fine mesh with a search for lower electronic states, and on the coarse mesh, in our DFT code, 5 runs (127 to 128 atoms): 26 to 42 s each on one H100.", "single points in PBEsol, RPBE, optB86b-vdW, in our DFT code, 2 runs (127 to 128 atoms): 15 to 24 s each on one H100.", "a search for single sites' forms with the learned potential PET-OMat-S 1.0, which only proposes structures, 2 runs (127 to 128 atoms): 67 to 397 s each on 4 vCPUs (AMD EPYC).", "r²SCAN relaxations of one site, in our DFT code, 2 runs (127 to 128 atoms): 54 to 72 s each on 8 vCPUs (AMD EPYC, AMD EPYC 9755)."]}